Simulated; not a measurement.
{"material": "amorphous Ge₁₆Ag₁₃Te₇₁", "family": "selector and phase-change alloys", "design": {"base": "Te", "second": "Ge", "second_percent": 16, "third": "Ag", "third_percent": 13, "fourth": null, "fourth_percent": 0}, "nominal_atomic_percent": {"Ag": 13.0, "Ge": 16.0, "Te": 71.0}, "method": "One cell of this glass, which learned potentials quenched from the melt and DFT then relaxed. One cell's values scatter about the glass's. The melts were cooled under a load, which was chosen to bring six trial glasses near their measured densities. So fast a quench leaves more disorder than a real glass has, and the composition may really crystallise or unmix. VASP then calculated the cells in r²SCAN+rVV10 at one k-point, without spin. A cell counts as relaxed if no force is over 0.15 eV/Å. A learned potential proposes how the ions follow a strain or a field, and directions in which it slides are pinned. That can leave one cell's modulus a fifth too high. The moduli are Voigt's averages, an upper bound. Neighbours are counted within 0.4 Å of the sum of their covalent radii but not across four-membered rings, and their means are over the atoms. The mean bond length averages each kind of bond's median. The formation energy is from the elements' crystals and molecules, whose runs had their own cutoff and k-meshes, with no correction. The electrons' responses are plain r²SCAN's. The spectrum is of independent electrons on a finer mesh, with the empty bands raised by HSE06's shift. Tauc's line is fitted where α is 100,000 to 400,000 per cm. The index is at 1550 nm, from that spectrum alone. The index leaves out the defects' absorption, below the Tauc gap or under 0.25 eV in r²SCAN. A nearly gapless cell's index can be a fifth from the others'.", "check_against_measurements": {"summary": "Against measurements on chalcogenide films and glasses, this method's mean error, and its root-mean-square error in a change, were: density 3% low and 4% (32 cases, and 1 with no value); Young's modulus 14% low and 20% (32 cases); index 7% high and 11% (18 cases); dielectric constant κ 4% high and 24% (8 cases, and 2 with no value); Tauc gap 22% low and 29% (27 cases). Over amorphous materials of all sorts, they were 1% high and 2% for 50 bond lengths, and 1% high and 13% for 53 coordination numbers. Between like materials the Tauc gap did no better than predicting no change. There were too few cases to judge dielectric constant κ. No formation energy or thermal conductivity was compared.", "properties": {"density": {"bar": "met", "least_change_taken_as_resolved": "10%"}, "Young's modulus": {"bar": "missed, with an error in a change of 20%, against a bar of 13% and 44% for predicting no change", "least_change_taken_as_resolved": "22%"}, "refractive index": {"bar": "missed, with an error in a change of 11%, against a bar of 3.5% and 22% for predicting no change", "least_change_taken_as_resolved": "13%"}, "mean bond length": {"bar": "missed, with an error in a change of 2.7% among films, against a bar of 2% and 22% for predicting no change", "least_change_taken_as_resolved": "4%"}, "mean coordination number": {"bar": "missed, with an error in a change of 13% (15% among films), against a bar of 10% and 69% for predicting no change", "least_change_taken_as_resolved": "17%"}}, "failed": {"Tauc gap, between like materials": "an error in a change of 29%, against a bar of 9% and 24% for predicting no change"}}, "atoms_in_the_cell": {"Ag": 14, "Ge": 16, "Te": 73}, "density_g_per_cm3": 6.015, "youngs_modulus_gpa": 25.177, "mean_coordination": 3.417, "mean_bond_length_angstrom": 2.826, "formation_energy_ev_per_atom": 0.061, "refractive_index": 4.789, "tauc_gap_ev": 0.59, "bulk_modulus_gpa": 22.378, "shear_modulus_gpa": 9.592, "hse06_gap_between_levels_at_gamma_ev": 0.328, "failures": ["It gave no response to a field. Its gap in r²SCAN is under 0.25 eV, which is too narrow for a finite field."], "structure_from_the_learned_potential": {"cubic_cell_side_angstrom": 14.741, "positions_angstrom": {"Ag": [[9.565, 5.904, 5.307], [1.43, 8.729, 1.431], [13.81, 5.588, 13.03], [2.244, 9.071, 9.919], [3.046, 4.655, 4.409], [3.265, 13.915, 12.92], [7.458, 9.378, 9.588], [10.221, 8.875, 10.262], [8.411, 0.906, 3.857], [8.541, 1.668, 0.77], [3.94, 1.872, 13.831], [4.593, 0.923, 10.969], [9.842, 14.064, 14.273], [6.331, 9.416, 6.827]], "Ge": [[14.482, 9.281, 13.665], [13.337, 3.815, 7.406], [11.298, 6.491, 9.637], [9.223, 13.208, 3.702], [14.541, 11.407, 8.534], [1.768, 13.714, 3.525], [12.296, 10.619, 2.645], [3.047, 5.089, 14.672], [13.191, 13.855, 1.374], [7.788, 1.145, 9.355], [6.452, 4.468, 12.862], [6.669, 8.534, 2.62], [13.128, 1.237, 7.5], [12.656, 13.858, 10.306], [1.731, 1.279, 0.886], [5.21, 2.876, 7.211]], "Te": [[2.07, 3.602, 12.684], [10.138, 4.464, 12.883], [0.262, 11.748, 11.092], [10.5, 10.263, 0.735], [12.717, 7.497, 14.668], [6.564, 2.846, 4.879], [9.662, 12.72, 11.781], [9.373, 6.171, 0.812], [5.623, 7.872, 11.032], [6.081, 10.641, 4.082], [9.472, 14.579, 7.621], [2.533, 13.453, 10.268], [14.419, 3.356, 14.653], [5.403, 0.528, 8.259], [3.772, 6.699, 9.276], [6.816, 8.779, 0.025], [13.05, 1.136, 12.847], [8.797, 3.944, 2.327], [8.751, 3.607, 6.782], [12.316, 12.464, 7.923], [8.198, 2.392, 12.815], [0.704, 11.508, 4.519], [1.805, 12.343, 7.152], [11.464, 4.135, 3.546], [0.252, 8.948, 7.804], [5.018, 11.793, 7.588], [4.159, 2.498, 3.038], [5.51, 5.997, 5.576], [2.895, 13.39, 1.249], [14.658, 11.177, 1.632], [13.779, 7.628, 9.983], [5.659, 11.26, 14.557], [6.586, 0.05, 1.926], [14.091, 7.074, 2.492], [12.734, 9.8, 11.545], [3.231, 10.903, 13.252], [10.708, 1.919, 5.124], [7.129, 13.495, 10.636], [4.559, 3.767, 11.09], [14.356, 3.977, 4.983], [1.901, 0.699, 7.027], [8.732, 10.941, 4.964], [11.872, 12.949, 3.79], [6.557, 4.855, 8.261], [3.188, 7.694, 14.236], [1.242, 7.451, 12.189], [14.734, 0.883, 9.765], [8.709, 10.105, 12.15], [8.333, 12.562, 1.279], [0.331, 4.633, 9.207], [10.683, 9.436, 7.619], [12.492, 8.704, 4.33], [5.294, 3.947, 0.748], [2.712, 3.488, 7.026], [1.285, 4.706, 1.81], [5.904, 0.014, 13.378], [4.5, 7.041, 2.966], [0.943, 6.432, 5.072], [11.126, 1.333, 9.304], [9.128, 7.799, 3.22], [8.459, 7.756, 7.348], [3.696, 14.595, 5.021], [11.905, 6.011, 7.11], [3.89, 8.006, 6.829], [7.729, 11.857, 8.271], [12.066, 11.947, 13.914], [0.005, 0.828, 3.057], [4.15, 11.06, 10.471], [2.91, 9.304, 3.752], [8.024, 6.21, 11.509], [11.501, 1.266, 0.502], [0.475, 14.28, 13.934], [12.668, 4.375, 10.824]]}}, "structure_relaxed_by_dft": {"cubic_cell_side_angstrom": 14.902, "positions_angstrom": {"Ag": [[9.852, 5.984, 5.396], [1.325, 8.824, 1.457], [13.996, 5.662, 13.077], [2.378, 9.129, 9.981], [3.034, 4.685, 4.448], [3.271, 14.112, 13.089], [7.619, 9.46, 9.755], [10.444, 8.977, 10.448], [8.6, 0.999, 3.722], [8.648, 1.737, 0.815], [3.935, 1.911, 14.077], [4.516, 1.047, 11.176], [9.925, 14.289, 14.511], [6.383, 9.54, 7.095]], "Ge": [[14.648, 9.201, 13.833], [13.429, 3.917, 7.544], [11.526, 6.626, 9.776], [9.209, 13.38, 3.665], [14.804, 11.534, 8.62], [1.674, 13.894, 3.479], [12.395, 10.743, 2.662], [3.038, 5.187, 0.011], [13.213, 14.092, 1.377], [7.892, 1.164, 9.459], [6.539, 4.639, 13.131], [6.688, 8.697, 2.64], [13.301, 1.294, 7.71], [12.811, 13.862, 10.429], [1.544, 1.412, 0.771], [5.276, 2.901, 7.213]], "Te": [[2.157, 3.679, 12.857], [10.249, 4.516, 13.031], [0.402, 11.889, 11.194], [10.61, 10.381, 0.7], [12.792, 7.475, 14.778], [6.648, 2.875, 4.85], [9.809, 12.866, 12.036], [9.424, 6.323, 0.905], [5.781, 7.922, 11.095], [6.069, 10.752, 4.18], [9.522, 14.861, 7.581], [2.782, 13.528, 10.434], [14.584, 3.349, 14.704], [5.447, 0.653, 8.475], [3.869, 6.725, 9.359], [6.856, 8.838, 0.017], [13.246, 1.158, 12.846], [8.891, 4.015, 2.364], [8.873, 3.657, 6.839], [12.523, 12.501, 8.0], [8.293, 2.516, 13.026], [0.625, 11.663, 4.488], [1.89, 12.351, 7.139], [11.532, 4.281, 3.602], [0.331, 9.055, 7.936], [5.199, 12.008, 7.681], [4.248, 2.561, 3.095], [5.514, 6.037, 5.588], [2.803, 13.373, 1.23], [14.752, 11.299, 1.644], [14.022, 7.763, 10.107], [5.725, 11.347, 14.704], [6.645, 14.891, 1.707], [14.216, 7.065, 2.463], [12.99, 9.955, 11.682], [3.284, 10.983, 13.423], [10.834, 2.024, 5.144], [7.271, 13.661, 10.775], [4.7, 3.844, 11.311], [14.417, 4.033, 5.07], [1.958, 0.615, 7.069], [8.706, 11.139, 5.052], [11.864, 13.086, 3.808], [6.638, 4.898, 8.263], [3.172, 7.817, 14.449], [1.343, 7.519, 12.293], [14.835, 0.825, 9.964], [8.797, 10.203, 12.248], [8.492, 12.558, 1.217], [0.36, 4.662, 9.296], [10.691, 9.577, 7.756], [12.574, 8.764, 4.283], [5.325, 4.033, 0.813], [2.736, 3.392, 6.994], [1.253, 4.638, 1.854], [5.858, 14.875, 13.819], [4.519, 7.19, 3.002], [0.913, 6.464, 5.072], [11.228, 1.155, 9.417], [9.16, 7.933, 3.252], [8.541, 7.826, 7.32], [3.634, 14.651, 5.02], [12.145, 6.225, 7.231], [3.985, 8.046, 6.931], [7.864, 11.94, 8.491], [12.17, 12.027, 13.93], [14.798, 0.864, 3.044], [4.262, 11.075, 10.654], [2.883, 9.412, 3.77], [8.207, 6.229, 11.629], [11.623, 1.33, 0.43], [0.464, 14.366, 14.126], [12.863, 4.43, 10.891]]}}, "run_times": ["melt and quench on the learned potential PET-MAD-S 1.6 (with VASP's single points, to correct its pressure), 6 runs (97 to 103 atoms): 4,667 to 5,150 s each on 4 vCPUs (AMD EPYC).", "r²SCAN+rVV10 relaxation in VASP, 6 runs (97 to 103 atoms): 595 to 1,476 s each on 16 vCPUs (AMD EPYC, Intel Xeon).", "r²SCAN response to a field in VASP, with no result, 3 runs: 94 to 268 s each on 16 vCPUs (Intel Xeon).", "r²SCAN+rVV10 elastic constants in VASP, 6 runs (97 to 103 atoms): 721 to 2,863 s each on 16 vCPUs (AMD EPYC, Intel Xeon).", "HSE06 levels in VASP, 4 runs (97 to 103 atoms): 231 to 299 s each on 16 vCPUs (AMD EPYC, Intel Xeon).", "r²SCAN optical spectrum in VASP, 4 runs (97 to 103 atoms): 450 to 691 s each on 16 vCPUs (AMD EPYC, Intel Xeon).", "r²SCAN response to a field in VASP (97 atoms): 4,845 s on 16 vCPUs (AMD EPYC).", "r²SCAN+rVV10 force constants in VASP (97 atoms): 442 s on 16 vCPUs (Intel Xeon)."]}